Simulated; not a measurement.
{"material": "amorphous SiO₂/largely crystalline HfO₂ with an oxide layer of 75% Sn and 25% Mo", "family": "dipole layers between amorphous silica and largely crystalline hafnia", "design": {"dopant": "Sn", "codopant": "Mo", "share": 25}, "added_cations_1e14_per_cm2": {"Mo": 1.81, "Sn": 5.44}, "method": "Learned potentials made this structure. NEP89 quenched the two films, and PET-MAD relaxed them, and then, with every mass set to 25 u, melted the middle of the stack at 5000 K, held it at 3200 K for 4.5 ps, cooled it to 1400 K in 9 ps and then to 100 K, and relaxed it. r²SCAN at 500 eV (PAW, Γ point, dipole correction) then relaxed it for up to 12 steps, towards 0.12 eV/Å. Atoms tagged 0 stayed where the potentials put them, and those tagged 2 moved as one body. The undoped stacks' and crystalline oxides' values were calculated beforehand in the DFT code, with the same PAW files. A threshold shift is the vacuum step of a blank, which is the same stack with a layer of HfO₂, less this stack's.", "check_against_measurements": "This method missed its check: for six elements, differences between mean shifts were 0.32 V off, where 0.25 was allowed and predicting no change gives 0.44. That supports a large change's direction, and not its size. The other quantities are unchecked. No measured shift was compared for Mo. No measured shift was compared for Sn.", "limits": "There is no silicon channel, gate metal or fixed charge, and the layer was put at the interface by hand. The potentials have no explicit long-range electrostatics. PET-MAD's energies favour large dipoles more than r²SCAN's do, so it probably exaggerates differences between layers. The slab's free faces can set its gap. The melt's height is fixed by an assumed volume for each oxide, which the added thickness mostly repeats.", "note": "This is one small glass. Its step scatters from glass to glass by 0.6 to 1.2 V, depending on the layer, so only the mean of many is a prediction. A state's shares are as the DFT code divides it among the atoms, and another division would give other shares.", "zero_of_the_shifts": "The blank only adds HfO₂ to HfO₂, which should shift nothing, yet its vacuum step lies 0.26 ± 0.05 V from that of the stack with no layer, for an unknown cause. So the zero of these shifts is unsure by about that much, and those from the blank were mostly more negative than the measured ones. This layer's mean shift is negative from the blank and positive from the stack with no layer, so the calculation doesn't show which way it moves a threshold.", "threshold_shift_of_all_cells_V": {"mean": -0.128, "standard_error": 0.074, "cells": 120, "mean_from_the_stack_with_no_layer": 0.146}, "r2SCAN": {"vacuum_step_hafnia_less_silica_eV": -0.647, "slab_gap_eV": 1.344, "highest_filled_state_shares": {"O": 0.95, "Si": 0.0, "Hf": 0.05, "Sn": 0.0, "Mo": 0.0}, "lowest_empty_state_shares": {"O": 0.5, "Si": 0.02, "Hf": 0.0, "Sn": 0.28, "Mo": 0.2}, "threshold_shift_V": -0.444, "largest_force_left_eV_per_angstrom": 0.75, "dopants": {"Mo": {"effective_coordination_number": 3.95, "oxygen_bond_angstrom": 1.785, "share_of_its_oxygens_on_Si": 0.56, "share_of_its_oxygens_on_Hf": 0.0}, "Sn": {"effective_coordination_number": 5.28, "oxygen_bond_angstrom": 2.048, "share_of_its_oxygens_on_Si": 0.42, "share_of_its_oxygens_on_Hf": 0.5}}, "Si_O_Si_bridges": 40, "oxygens_on_one_Si": 17, "O_O_bonds": 0}, "structure_from_the_learned_potentials": {"cell_angstrom": [10.5, 10.5, 30.0], "elements": "O O O Si O O Si Si O O O O O O Si O O Si Si O O O Si O O Si Si Si Si O O O Si Si O O O O O O O O O Si O Si O O O O O O Si Si Si O Si O Si O Si O O Si O Si Si O O O O O O O Hf Hf O O O Hf O O O Hf O Hf Hf O O O O Hf O Hf O O Hf O Hf O Hf O O Hf O Hf O O O O O O Hf O O O O Hf Hf Hf O O O O O Hf O Hf O O O Hf Hf Hf O O Hf O Hf O O O O O O Sn O Mo Sn O O Sn O O O O O Sn O O O O O O Mo O Sn O O Sn", "tags": "01010100010011000111100111110000001010000111001100110011100000001111001121211112211112222111111121111222212212222111221122211112121121122122112111111111111111111111111111", "positions_angstrom": [[1.491, 1.993, 8.969], [2.347, 4.33, 10.381], [9.067, 2.102, 5.463], [4.778, 7.448, 12.125], [9.126, 8.83, 7.621], [5.562, 4.21, 10.106], [10.117, 4.784, 8.345], [3.852, 3.66, 6.632], [1.049, 8.034, 7.688], [4.369, 8.262, 10.713], [8.272, 7.332, 5.62], [5.706, 0.946, 8.19], [7.35, 2.217, 9.776], [0.206, 10.192, 9.088], [5.2, 6.271, 7.247], [8.322, 10.027, 5.426], [3.523, 3.583, 8.192], [0.561, 1.032, 9.914], [4.36, 1.685, 11.787], [5.03, 3.082, 12.345], [8.91, 6.614, 12.043], [2.605, 4.09, 5.72], [10.39, 8.672, 8.623], [9.861, 2.02, 10.415], [4.67, 4.435, 15.593], [8.387, 2.351, 11.002], [9.012, 7.703, 13.321], [6.107, 4.041, 15.056], [1.323, 4.971, 6.094], [8.034, 4.657, 5.817], [4.728, 7.453, 6.241], [4.507, 6.543, 8.694], [7.152, 0.854, 8.941], [3.943, 8.838, 6.537], [2.322, 7.002, 9.746], [4.949, 4.838, 6.542], [9.95, 5.058, 9.928], [9.481, 3.463, 7.641], [6.614, 1.457, 5.744], [8.233, 0.871, 7.722], [0.058, 4.29, 5.355], [7.418, 10.129, 9.968], [9.373, 10.103, 19.541], [3.691, 7.782, 9.325], [1.112, 4.947, 7.722], [1.286, 8.006, 6.075], [8.109, 1.427, 12.299], [1.335, 0.502, 11.209], [4.82, 10.1, 6.11], [6.773, 6.34, 7.508], [1.34, 2.957, 15.255], [10.068, 7.727, 9.903], [9.26, 3.594, 6.024], [5.319, 1.043, 6.6], [2.736, 3.001, 9.468], [0.011, 7.548, 13.956], [1.961, 0.152, 12.641], [9.29, 6.03, 7.705], [9.034, 8.709, 5.996], [0.013, 8.662, 5.347], [8.076, 6.075, 6.624], [2.578, 8.879, 5.686], [1.52, 6.485, 5.597], [8.101, 0.973, 6.099], [8.759, 9.157, 12.671], [2.293, 5.865, 10.904], [9.999, 6.422, 10.87], [0.895, 6.16, 11.7], [3.565, 8.89, 8.116], [4.25, 2.17, 6.204], [6.397, 4.683, 13.61], [5.455, 0.57, 11.63], [7.01, 5.405, 23.947], [2.726, 3.169, 17.595], [4.298, 5.642, 24.047], [9.206, 2.043, 19.875], [3.224, 1.161, 12.841], [5.337, 2.249, 17.226], [1.552, 7.099, 20.74], [4.414, 1.739, 24.086], [8.322, 0.29, 24.089], [9.49, 4.2, 19.89], [0.373, 1.929, 18.849], [3.224, 4.918, 16.838], [7.203, 5.598, 18.198], [7.079, 7.332, 23.26], [1.516, 3.598, 22.477], [5.376, 7.355, 24.48], [0.096, 3.522, 24.066], [1.995, 8.428, 15.593], [4.567, 9.739, 15.918], [5.371, 6.816, 18.303], [9.446, 1.578, 15.749], [7.655, 9.265, 18.932], [8.396, 1.504, 21.707], [6.57, 2.433, 14.896], [9.672, 9.112, 23.882], [3.672, 9.914, 21.882], [0.912, 6.929, 16.674], [9.824, 5.945, 16.3], [5.746, 3.1, 18.91], [8.138, 8.09, 24.653], [8.425, 6.215, 22.116], [9.288, 5.142, 23.64], [5.805, 1.989, 22.653], [0.702, 5.34, 19.859], [2.828, 2.148, 23.004], [5.008, 5.429, 22.232], [4.393, 1.966, 19.945], [2.444, 5.054, 23.484], [3.092, 0.031, 24.246], [8.597, 9.046, 22.171], [6.5, 3.91, 22.498], [2.039, 5.863, 15.344], [6.814, 7.511, 19.764], [7.589, 2.309, 18.881], [10.371, 6.802, 24.126], [4.287, 8.969, 23.716], [0.422, 8.802, 19.862], [2.309, 2.029, 19.022], [4.745, 3.689, 24.561], [5.606, 0.05, 24.206], [8.133, 3.329, 23.545], [4.304, 7.504, 13.805], [6.476, 10.455, 20.447], [4.548, 10.306, 20.092], [3.552, 6.984, 17.292], [9.499, 1.834, 23.423], [8.45, 8.145, 17.5], [0.32, 0.384, 24.034], [1.499, 10.288, 20.563], [8.071, 5.834, 20.011], [6.942, 0.149, 22.58], [2.056, 7.41, 13.847], [1.93, 3.757, 20.466], [2.991, 7.382, 23.942], [1.801, 0.252, 22.513], [1.62, 0.48, 16.593], [1.408, 6.86, 22.735], [5.912, 8.803, 22.313], [0.44, 1.893, 21.915], [0.245, 5.194, 22.057], [0.95, 8.828, 22.849], [4.67, 4.913, 18.474], [2.262, 9.091, 12.78], [3.114, 9.144, 17.24], [3.248, 0.252, 18.507], [6.167, 4.435, 11.671], [8.62, 3.101, 14.399], [1.456, 5.532, 18.041], [4.536, 8.638, 18.914], [6.012, 0.785, 16.101], [6.74, 10.22, 14.547], [7.967, 3.88, 11.515], [3.312, 6.339, 12.089], [3.657, 2.048, 10.372], [7.848, 7.388, 14.484], [5.871, 8.43, 14.73], [6.025, 8.536, 12.6], [6.705, 10.34, 17.665], [9.776, 6.895, 19.648], [0.856, 0.562, 13.782], [5.832, 6.234, 11.678], [1.284, 8.499, 18.118], [0.709, 1.386, 15.422], [6.05, 7.237, 16.4], [7.977, 6.48, 16.45], [7.46, 4.55, 15.844], [6.815, 4.224, 20.591], [7.157, 10.137, 12.008]]}, "structure_after_r2SCAN": {"cell_angstrom": [10.5, 10.5, 30.0], "elements": "O O O Si O O Si Si O O O O O O Si O O Si Si O O O Si O O Si Si Si Si O O O Si Si O O O O O O O O O Si O Si O O O O O O Si Si Si O Si O Si O Si O O Si O Si Si O O O O O O O Hf Hf O O O Hf O O O Hf O Hf Hf O O O O Hf O Hf O O Hf O Hf O Hf O O Hf O Hf O O O O O O Hf O O O O Hf Hf Hf O O O O O Hf O Hf O O O Hf Hf Hf O O Hf O Hf O O O O O O Sn O Mo Sn O O Sn O O O O O Sn O O O O O O Mo O Sn O O Sn", "tags": "01010100010011000111100111110000001010000111001100110011100000001111001121211112211112222111111121111222212212222111221122211112121121122122112111111111111111111111111111", "positions_angstrom": [[1.491, 1.993, 8.969], [2.351, 4.245, 10.387], [9.067, 2.102, 5.463], [4.759, 7.43, 11.978], [9.126, 8.83, 7.621], [6.071, 4.242, 9.748], [10.117, 4.784, 8.345], [3.852, 3.66, 6.632], [1.049, 8.034, 7.688], [4.265, 8.329, 10.665], [8.272, 7.332, 5.62], [5.706, 0.946, 8.19], [7.426, 2.199, 9.834], [0.183, 10.191, 9.092], [5.2, 6.271, 7.247], [8.322, 10.027, 5.426], [3.523, 3.583, 8.192], [0.593, 1.016, 9.889], [4.42, 1.722, 11.648], [4.897, 3.287, 11.97], [8.952, 6.566, 11.999], [2.605, 4.09, 5.72], [10.39, 8.672, 8.623], [9.93, 2.023, 10.451], [4.495, 4.384, 15.32], [8.472, 2.312, 11.024], [9.061, 7.701, 13.224], [5.831, 4.031, 14.617], [1.323, 4.971, 6.094], [8.034, 4.657, 5.817], [4.728, 7.453, 6.241], [4.507, 6.543, 8.694], [7.152, 0.854, 8.941], [3.943, 8.838, 6.537], [2.298, 6.923, 9.678], [4.949, 4.838, 6.542], [9.945, 5.019, 9.939], [9.481, 3.463, 7.641], [6.614, 1.457, 5.744], [8.233, 0.871, 7.722], [0.058, 4.29, 5.355], [7.468, 10.148, 9.98], [9.474, 9.896, 19.118], [3.645, 7.764, 9.286], [1.112, 4.947, 7.722], [1.286, 8.006, 6.075], [8.315, 1.382, 12.385], [1.435, 0.519, 11.132], [4.82, 10.1, 6.11], [6.773, 6.34, 7.508], [1.569, 3.119, 14.854], [10.105, 7.71, 9.896], [9.26, 3.594, 6.024], [5.319, 1.043, 6.6], [2.744, 2.954, 9.432], [0.002, 7.588, 13.97], [2.088, 0.133, 12.531], [9.29, 6.03, 7.705], [9.034, 8.709, 5.996], [0.013, 8.662, 5.347], [8.076, 6.075, 6.624], [2.578, 8.879, 5.686], [1.52, 6.485, 5.597], [8.101, 0.973, 6.099], [8.844, 9.139, 12.535], [2.311, 5.798, 10.84], [10.046, 6.403, 10.84], [0.942, 6.144, 11.68], [3.565, 8.89, 8.116], [4.25, 2.17, 6.204], [6.068, 4.995, 13.337], [5.678, 0.787, 11.603], [7.131, 5.254, 23.528], [2.669, 3.149, 17.308], [4.419, 5.491, 23.628], [9.203, 2.007, 19.488], [3.362, 1.136, 12.737], [5.421, 2.187, 16.763], [1.716, 6.931, 20.327], [4.535, 1.588, 23.667], [8.443, 0.14, 23.67], [9.568, 4.091, 19.488], [0.366, 1.821, 18.521], [3.018, 4.934, 16.545], [7.27, 5.303, 17.784], [7.2, 7.182, 22.841], [1.637, 3.447, 22.058], [5.497, 7.204, 24.06], [0.216, 3.372, 23.647], [1.983, 8.448, 15.397], [4.638, 9.554, 15.631], [5.436, 6.607, 18.011], [9.354, 1.996, 15.121], [7.841, 9.094, 18.437], [8.464, 1.358, 21.282], [6.14, 2.395, 14.212], [9.793, 8.962, 23.463], [3.809, 9.801, 21.461], [0.496, 7.059, 16.305], [9.815, 5.539, 15.708], [5.805, 3.027, 18.526], [8.259, 7.94, 24.234], [8.546, 6.064, 21.696], [9.409, 4.991, 23.221], [5.926, 1.838, 22.234], [0.822, 5.214, 19.476], [2.949, 1.998, 22.585], [5.129, 5.278, 21.813], [4.496, 1.809, 19.479], [2.565, 4.904, 23.064], [3.214, -0.12, 23.827], [8.718, 8.895, 21.752], [6.621, 3.76, 22.079], [1.932, 5.908, 15.059], [7.032, 7.36, 19.209], [7.614, 2.154, 18.425], [10.492, 6.651, 23.707], [4.408, 8.818, 23.297], [0.512, 8.669, 19.608], [2.301, 1.83, 18.598], [4.866, 3.539, 24.142], [5.727, -0.101, 23.787], [8.254, 3.178, 23.126], [4.334, 7.477, 13.642], [6.61, 10.201, 19.852], [4.651, 10.189, 19.683], [3.718, 6.865, 16.916], [9.62, 1.683, 23.004], [9.008, 7.858, 16.96], [0.441, 0.234, 23.614], [1.658, 10.203, 20.104], [8.21, 5.677, 19.65], [7.063, -0.002, 22.161], [2.108, 7.362, 13.695], [2.006, 3.61, 20.029], [3.112, 7.232, 23.523], [1.922, 0.102, 22.094], [1.408, 0.859, 16.403], [1.528, 6.709, 22.316], [6.033, 8.652, 21.894], [0.545, 1.744, 21.506], [0.358, 5.051, 21.633], [1.07, 8.678, 22.43], [4.663, 4.78, 18.157], [2.324, 9.076, 12.628], [3.192, 8.846, 17.009], [3.38, 0.101, 17.99], [6.14, 4.539, 11.427], [8.068, 2.797, 13.904], [1.318, 5.652, 17.599], [4.63, 8.468, 18.586], [5.932, 0.63, 15.785], [6.746, 10.19, 14.18], [8.008, 3.717, 11.872], [3.377, 6.261, 11.967], [3.7, 1.936, 10.224], [7.851, 7.341, 14.283], [5.962, 8.314, 14.548], [6.084, 8.417, 12.408], [7.077, 10.066, 16.956], [9.87, 6.768, 19.34], [0.976, 0.601, 13.644], [5.777, 6.289, 11.238], [1.306, 8.408, 17.84], [0.714, 1.677, 15.086], [6.218, 7.096, 16.164], [8.057, 6.188, 16.126], [7.404, 4.23, 15.23], [6.9, 4.055, 20.157], [7.169, 10.051, 12.0]]}, "run_times": ["melt and quench of 2 cells with the learned potential PET-MAD, 64 runs (170 atoms): 3,435 to 5,877 s each on 4 vCPUs (AMD EPYC, Intel Xeon).", "r²SCAN relaxation, 128 runs (170 atoms): 149 to 1,060 s each on 16 vCPUs (AMD EPYC, Intel Xeon).", "HSE06 single point, 3 runs (170 atoms): 478 to 799 s each on 16 vCPUs (AMD EPYC, Intel Xeon)."]}